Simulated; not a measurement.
{"formula": "LaMn2O5", "space_group": "Pbam", "property": "infrared spectrum", "method": {"name": "r²SCAN+U (U = 1.7 eV on Mn), from the harmonic vibrations at Γ and the Born charges, with those charges from Berry phases, and with the electronic permittivity in HSE06", "program": "dft", "known_error": "In our tests of r²SCAN on 200 measured infrared and Raman lines of 41 crystals, half of the frequencies were within 1.6% and nine in ten within 7%, soft ones worst, but no intensity was compared with a measurement; none of those tests was on a magnet."}, "notes": ["In our tests HSE06's electronic permittivity was 5% below the measured one in MnO, and 7 to 25% below PBEsol+U's in four oxides.", "By symmetry, the optical modes are 13Ag + 13B1g + 11B2g + 11B3g, seen in Raman spectra alone; 8B1u + 14B2u + 14B3u, seen in infrared spectra alone; and 9Au, seen in neither.", "Only a few kinds of bond are examined in naming a mode's motion, so it may also stretch others.", "The magnetic order has less symmetry than the atoms, and the modes are averaged over its domains, so any splitting that it causes is left out.", "The lines are at their harmonic, transverse frequencies. Stability away from Γ wasn't calculated. Intensities are areas, averaged over directions and for a mole of the formula as it's written. A relative one has the largest as 100, and is null where symmetry forbids the line. Brackets give the direction of the field that is absorbed. Only the main shares of the kinetic energy are given.", "The remaining notes are on the crystal's structure and ground state.", "In our tests on oxides, the gap in r²SCAN with a U missed measured ones by 0.5 eV on average, and was about as often too wide as too narrow.", "r²SCAN+U can choose the wrong magnetic order, or give one to a crystal that really has none."], "structure": {"cell": {"a": 7.695, "b": 8.715, "c": 5.744}, "sites": [["La", "4g", 0.1462, 0.3268, 0], ["Mn", "4e", 0, 0, 0.2594], ["Mn", "4h", 0.0886, 0.6485, 0.5], ["O", "4f", 0, 0.5, 0.281], ["O", "4g", 0.1524, 0.0499, 0], ["O", "4h", 0.1507, 0.061, 0.5], ["O", "8i", 0.0942, 0.7946, 0.2524]], "relaxed_in": "r²SCAN+U (U = 1.7 eV on Mn)", "starting_structure": "a calculated one from the Materials Project"}, "values": {"infrared_active_lines": 36, "strongest_line_cm-1": 454, "its_intensity_km_per_mol": 2264, "total_intensity_km_per_mol": 7333, "highest_polar_longitudinal_frequency_cm-1": 706, "lines": [{"frequency_cm-1": 99, "symmetry": "B2g", "relative_intensity": null, "raman_active": true, "kinetic_energy": "La 87%"}, {"frequency_cm-1": 100, "symmetry": "B3g", "relative_intensity": null, "raman_active": true, "kinetic_energy": "La 87%"}, {"frequency_cm-1": 103, "symmetry": "B2u (∥ b)", "relative_intensity": 0, "raman_active": false, "kinetic_energy": "La 47%, Mn 28%, O 26%"}, {"frequency_cm-1": 105, "symmetry": "B3u (∥ a)", "relative_intensity": 0, "raman_active": false, "kinetic_energy": "La 48%, Mn 32%, O 21%"}, {"frequency_cm-1": 107, "symmetry": "Au", "relative_intensity": null, "raman_active": false, "kinetic_energy": "La 71%, Mn 18%"}, {"frequency_cm-1": 117, "symmetry": "Ag", "relative_intensity": null, "raman_active": true, "kinetic_energy": "La 86%"}, {"frequency_cm-1": 131, "symmetry": "Au", "relative_intensity": null, "raman_active": false, "kinetic_energy": "Mn 52%, O 30%, La 18%"}, {"frequency_cm-1": 145, "symmetry": "B1u (∥ c)", "relative_intensity": 4, "raman_active": false, "kinetic_energy": "Mn 41%, La 37%, O 22%"}, {"frequency_cm-1": 145, "symmetry": "Ag", "relative_intensity": null, "raman_active": true, "kinetic_energy": "La 92%"}, {"frequency_cm-1": 152, "symmetry": "B3u (∥ a)", "relative_intensity": 2, "raman_active": false, "kinetic_energy": "Mn 46%, La 34%, O 20%"}, {"frequency_cm-1": 162, "symmetry": "B1g", "relative_intensity": null, "raman_active": true, "kinetic_energy": "La 69%, Mn 30%"}, {"frequency_cm-1": 165, "symmetry": "B2u (∥ b)", "relative_intensity": 2, "raman_active": false, "kinetic_energy": "La 55%, Mn 31%"}, {"frequency_cm-1": 167, "symmetry": "B3u (∥ a)", "relative_intensity": 2, "raman_active": false, "kinetic_energy": "La 50%, Mn 41%"}, {"frequency_cm-1": 169, "symmetry": "B2u (∥ b)", "relative_intensity": 1, "raman_active": false, "kinetic_energy": "Mn 54%, La 30%, O 16%"}, {"frequency_cm-1": 188, "symmetry": "B1g", "relative_intensity": null, "raman_active": true, "kinetic_energy": "La 96%"}, {"frequency_cm-1": 201, "symmetry": "Ag", "relative_intensity": null, "raman_active": true, "kinetic_energy": "Mn 88%"}, {"frequency_cm-1": 204, "symmetry": "B3g", "relative_intensity": null, "raman_active": true, "kinetic_energy": "Mn 50%, O 40%"}, {"frequency_cm-1": 205, "symmetry": "B2u (∥ b)", "relative_intensity": 0, "raman_active": false, "kinetic_energy": "Mn 57%, O 30%"}, {"frequency_cm-1": 207, "symmetry": "B1g", "relative_intensity": null, "raman_active": true, "kinetic_energy": "Mn 47%, O 33%, La 20%"}, {"frequency_cm-1": 221, "symmetry": "B2g", "relative_intensity": null, "raman_active": true, "kinetic_energy": "Mn 61%, O 38%"}, {"frequency_cm-1": 221, "symmetry": "B3u (∥ a)", "relative_intensity": 3, "raman_active": false, "kinetic_energy": "O 50%, Mn 47%"}, {"frequency_cm-1": 223, "symmetry": "B3u (∥ a)", "relative_intensity": 8, "raman_active": false, "kinetic_energy": "Mn 45%, O 35%, La 20%"}, {"frequency_cm-1": 230, "symmetry": "Ag", "relative_intensity": null, "raman_active": true, "kinetic_energy": "O 82%"}, {"frequency_cm-1": 231, "symmetry": "B2g", "relative_intensity": null, "raman_active": true, "kinetic_energy": "Mn 50%, O 45%"}, {"frequency_cm-1": 234, "symmetry": "Au", "relative_intensity": null, "raman_active": false, "kinetic_energy": "Mn 57%, O 32%"}, {"frequency_cm-1": 241, "symmetry": "B2u (∥ b)", "relative_intensity": 1, "raman_active": false, "kinetic_energy": "O 53%, Mn 42%"}, {"frequency_cm-1": 248, "symmetry": "B3g", "relative_intensity": null, "raman_active": true, "kinetic_energy": "Mn 61%, O 39%"}, {"frequency_cm-1": 249, "symmetry": "B1g", "relative_intensity": null, "raman_active": true, "kinetic_energy": "O 69%, Mn 22%"}, {"frequency_cm-1": 257, "symmetry": "B1u (∥ c)", "relative_intensity": 8, "raman_active": false, "kinetic_energy": "Mn 51%, O 29%, La 20%"}, {"frequency_cm-1": 267, "symmetry": "B3g", "relative_intensity": null, "raman_active": true, "kinetic_energy": "O 82%, Mn 15%"}, {"frequency_cm-1": 278, "symmetry": "B2g", "relative_intensity": null, "raman_active": true, "kinetic_energy": "O 68%, Mn 31%"}, {"frequency_cm-1": 291, "symmetry": "B3g", "relative_intensity": null, "raman_active": true, "kinetic_energy": "Mn 63%, O 37%"}, {"frequency_cm-1": 297, "symmetry": "B2g", "relative_intensity": null, "raman_active": true, "kinetic_energy": "Mn 52%, O 43%"}, {"frequency_cm-1": 300, "symmetry": "Au", "relative_intensity": null, "raman_active": false, "kinetic_energy": "O 98%"}, {"frequency_cm-1": 311, "symmetry": "B1u (∥ c)", "relative_intensity": 0, "raman_active": false, "kinetic_energy": "O 98%"}, {"frequency_cm-1": 317, "symmetry": "B2u (∥ b)", "relative_intensity": 2, "raman_active": false, "kinetic_energy": "O 85%"}, {"frequency_cm-1": 318, "symmetry": "B3u (∥ a)", "relative_intensity": 1, "raman_active": false, "kinetic_energy": "O 81%, Mn 19%"}, {"frequency_cm-1": 326, "symmetry": "B1g", "relative_intensity": null, "raman_active": true, "kinetic_energy": "Mn 75%, O 23%"}, {"frequency_cm-1": 335, "symmetry": "B3g", "relative_intensity": null, "raman_active": true, "kinetic_energy": "Mn 50%, O 50%"}, {"frequency_cm-1": 337, "symmetry": "Ag", "relative_intensity": null, "raman_active": true, "kinetic_energy": "Mn 76%, O 21%"}, {"frequency_cm-1": 342, "symmetry": "B2g", "relative_intensity": null, "raman_active": true, "kinetic_energy": "O 59%, Mn 41%"}, {"frequency_cm-1": 352, "symmetry": "B3u (∥ a)", "relative_intensity": 14, "raman_active": false, "kinetic_energy": "O 84%"}, {"frequency_cm-1": 357, "symmetry": "B2u (∥ b)", "relative_intensity": 0, "raman_active": false, "kinetic_energy": "O 62%, Mn 35%"}, {"frequency_cm-1": 363, "symmetry": "Ag", "relative_intensity": null, "raman_active": true, "kinetic_energy": "O 93%"}, {"frequency_cm-1": 384, "symmetry": "B1g", "relative_intensity": null, "raman_active": true, "kinetic_energy": "O 80%, Mn 20%"}, {"frequency_cm-1": 388, "symmetry": "B3u (∥ a)", "relative_intensity": 5, "raman_active": false, "kinetic_energy": "O 69%, Mn 31%"}, {"frequency_cm-1": 394, "symmetry": "Au", "relative_intensity": null, "raman_active": false, "kinetic_energy": "O 72%, Mn 28%", "motion": "stretches Mn–O"}, {"frequency_cm-1": 395, "symmetry": "B1u (∥ c)", "relative_intensity": 72, "raman_active": false, "kinetic_energy": "O 75%, Mn 25%", "motion": "stretches Mn–O"}, {"frequency_cm-1": 410, "symmetry": "B2u (∥ b)", "relative_intensity": 1, "raman_active": false, "kinetic_energy": "O 83%, Mn 16%"}, {"frequency_cm-1": 415, "symmetry": "Ag", "relative_intensity": null, "raman_active": true, "kinetic_energy": "Mn 55%, O 44%"}, {"frequency_cm-1": 417, "symmetry": "Au", "relative_intensity": null, "raman_active": false, "kinetic_energy": "O 94%"}, {"frequency_cm-1": 421, "symmetry": "B1g", "relative_intensity": null, "raman_active": true, "kinetic_energy": "O 58%, Mn 41%"}, {"frequency_cm-1": 422, "symmetry": "B3g", "relative_intensity": null, "raman_active": true, "kinetic_energy": "O 86%", "motion": "stretches Mn–O"}, {"frequency_cm-1": 425, "symmetry": "B1u (∥ c)", "relative_intensity": 7, "raman_active": false, "kinetic_energy": "O 93%"}, {"frequency_cm-1": 428, "symmetry": "B2g", "relative_intensity": null, "raman_active": true, "kinetic_energy": "O 98%", "motion": "stretches Mn–O"}, {"frequency_cm-1": 437, "symmetry": "B3g", "relative_intensity": null, "raman_active": true, "kinetic_energy": "O 77%, Mn 23%", "motion": "stretches Mn–O"}, {"frequency_cm-1": 443, "symmetry": "B2g", "relative_intensity": null, "raman_active": true, "kinetic_energy": "O 60%, Mn 39%", "motion": "stretches Mn–O"}, {"frequency_cm-1": 449, "symmetry": "Ag", "relative_intensity": null, "raman_active": true, "kinetic_energy": "O 97%"}, {"frequency_cm-1": 449, "symmetry": "B3u (∥ a)", "relative_intensity": 2, "raman_active": false, "kinetic_energy": "O 93%", "motion": "stretches Mn–O"}, {"frequency_cm-1": 450, "symmetry": "B2u (∥ b)", "relative_intensity": 5, "raman_active": false, "kinetic_energy": "O 93%"}, {"frequency_cm-1": 454, "symmetry": "B2u (∥ b)", "relative_intensity": 100, "raman_active": false, "kinetic_energy": "O 74%, Mn 25%", "motion": "stretches Mn–O"}, {"frequency_cm-1": 466, "symmetry": "B3u (∥ a)", "relative_intensity": 0, "raman_active": false, "kinetic_energy": "O 74%, Mn 26%", "motion": "stretches Mn–O"}, {"frequency_cm-1": 473, "symmetry": "B2g", "relative_intensity": null, "raman_active": true, "kinetic_energy": "O 95%", "motion": "stretches Mn–O"}, {"frequency_cm-1": 474, "symmetry": "B3g", "relative_intensity": null, "raman_active": true, "kinetic_energy": "O 96%", "motion": "stretches Mn–O"}, {"frequency_cm-1": 477, "symmetry": "B3u (∥ a)", "relative_intensity": 2, "raman_active": false, "kinetic_energy": "O 97%"}, {"frequency_cm-1": 487, "symmetry": "B2g", "relative_intensity": null, "raman_active": true, "kinetic_energy": "O 95%", "motion": "stretches Mn–O"}, {"frequency_cm-1": 491, "symmetry": "B2u (∥ b)", "relative_intensity": 6, "raman_active": false, "kinetic_energy": "O 98%", "motion": "stretches Mn–O"}, {"frequency_cm-1": 491, "symmetry": "B1g", "relative_intensity": null, "raman_active": true, "kinetic_energy": "O 87%"}, {"frequency_cm-1": 502, "symmetry": "Ag", "relative_intensity": null, "raman_active": true, "kinetic_energy": "O 89%"}, {"frequency_cm-1": 502, "symmetry": "Au", "relative_intensity": null, "raman_active": false, "kinetic_energy": "O 91%", "motion": "stretches Mn–O"}, {"frequency_cm-1": 506, "symmetry": "B3g", "relative_intensity": null, "raman_active": true, "kinetic_energy": "O 95%", "motion": "stretches Mn–O"}, {"frequency_cm-1": 510, "symmetry": "B1u (∥ c)", "relative_intensity": 20, "raman_active": false, "kinetic_energy": "O 79%, Mn 21%", "motion": "stretches Mn–O"}, {"frequency_cm-1": 521, "symmetry": "B1g", "relative_intensity": null, "raman_active": true, "kinetic_energy": "O 98%"}, {"frequency_cm-1": 530, "symmetry": "B1u (∥ c)", "relative_intensity": 8, "raman_active": false, "kinetic_energy": "O 89%", "motion": "stretches Mn–O"}, {"frequency_cm-1": 531, "symmetry": "Ag", "relative_intensity": null, "raman_active": true, "kinetic_energy": "O 79%, Mn 21%", "motion": "stretches Mn–O"}, {"frequency_cm-1": 540, "symmetry": "Au", "relative_intensity": null, "raman_active": false, "kinetic_energy": "O 74%, Mn 26%", "motion": "stretches Mn–O"}, {"frequency_cm-1": 541, "symmetry": "B3g", "relative_intensity": null, "raman_active": true, "kinetic_energy": "O 90%", "motion": "stretches Mn–O"}, {"frequency_cm-1": 543, "symmetry": "B2u (∥ b)", "relative_intensity": 9, "raman_active": false, "kinetic_energy": "O 80%, Mn 20%", "motion": "stretches Mn–O"}, {"frequency_cm-1": 545, "symmetry": "B1g", "relative_intensity": null, "raman_active": true, "kinetic_energy": "O 67%, Mn 33%", "motion": "stretches Mn–O"}, {"frequency_cm-1": 549, "symmetry": "B2g", "relative_intensity": null, "raman_active": true, "kinetic_energy": "O 92%", "motion": "stretches Mn–O"}, {"frequency_cm-1": 578, "symmetry": "Ag", "relative_intensity": null, "raman_active": true, "kinetic_energy": "O 94%", "motion": "stretches Mn–O"}, {"frequency_cm-1": 580, "symmetry": "B3u (∥ a)", "relative_intensity": 19, "raman_active": false, "kinetic_energy": "O 71%, Mn 29%", "motion": "stretches Mn–O"}, {"frequency_cm-1": 591, "symmetry": "B1g", "relative_intensity": null, "raman_active": true, "kinetic_energy": "O 97%", "motion": "stretches Mn–O"}, {"frequency_cm-1": 606, "symmetry": "B3u (∥ a)", "relative_intensity": 2, "raman_active": false, "kinetic_energy": "O 90%"}, {"frequency_cm-1": 609, "symmetry": "B1u (∥ c)", "relative_intensity": 12, "raman_active": false, "kinetic_energy": "O 92%", "motion": "stretches Mn–O"}, {"frequency_cm-1": 610, "symmetry": "Au", "relative_intensity": null, "raman_active": false, "kinetic_energy": "O 96%", "motion": "stretches Mn–O"}, {"frequency_cm-1": 612, "symmetry": "B2u (∥ b)", "relative_intensity": 4, "raman_active": false, "kinetic_energy": "O 73%, Mn 27%", "motion": "stretches Mn–O"}, {"frequency_cm-1": 613, "symmetry": "Ag", "relative_intensity": null, "raman_active": true, "kinetic_energy": "O 93%", "motion": "stretches Mn–O"}, {"frequency_cm-1": 628, "symmetry": "B1g", "relative_intensity": null, "raman_active": true, "kinetic_energy": "O 97%", "motion": "stretches Mn–O"}, {"frequency_cm-1": 645, "symmetry": "B2u (∥ b)", "relative_intensity": 0, "raman_active": false, "kinetic_energy": "O 90%", "motion": "stretches Mn–O"}, {"frequency_cm-1": 657, "symmetry": "Ag", "relative_intensity": null, "raman_active": true, "kinetic_energy": "O 93%", "motion": "stretches Mn–O"}, {"frequency_cm-1": 664, "symmetry": "B3u (∥ a)", "relative_intensity": 0, "raman_active": false, "kinetic_energy": "O 83%, Mn 16%", "motion": "stretches Mn–O"}, {"frequency_cm-1": 666, "symmetry": "B1g", "relative_intensity": null, "raman_active": true, "kinetic_energy": "O 89%", "motion": "stretches Mn–O"}]}, "ground_state": {"method": "r²SCAN+U", "program": "dft", "energy_above_hull_meV_per_atom": 0, "magnetic_order": "antiferromagnetic"}, "notes_on_the_results": {"notes": ["The Born charges, as means over directions and each element's atoms, are 4.37 for La, 3.57 for Mn and −2.30 for O. A line's dipole needn't follow from the mean Born charges, since their principal values run from 2.07 to 5.59 for Mn and from −3.41 to −0.82 for O."]}, "run_times": {"this_property": ["r²SCAN+U finite-difference Γ-point phonons with their ground state (64 atoms, 24 k-points, spin-polarised): 46 min on 16 vCPUs (AMD EPYC).", "r²SCAN+U single point with Berry-phase polarisation, 57 runs (64 atoms, 40 k-points, spin-polarised): 58 s to 2.8 min each on 16 vCPUs (AMD EPYC), summing to 2.0 h.", "HSE06 single point (64 atoms, 9 k-points, spin-polarised): 28 min on 16 vCPUs (AMD EPYC).", "HSE06 DFPT permittivity and Born charges with their ground state (64 atoms, 9 k-points, further k-points of its own for the field's response, spin-polarised): 15 min on 32 vCPUs (AMD EPYC).", "Together these used 60 vCPU-hours."]}}